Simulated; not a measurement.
{"formula": "Sc2MnCuGa4", "space_group": "Amm2", "property": "magnetic ground state among collinear orders", "method": {"name": "r²SCAN", "program": "dft", "known_error": "On metals of V to Ni other than oxides and halides in our tests, it told rightly whether a magnet has a net moment or is an antiferromagnet in 82 of 96, made strong magnets' net moments 14% too large on average, and gave moments to 13 of 22 that have no magnetic order. Its competing phases and elements may have used any of our builds. Put on one zero, their energies agreed within 0.13 meV per atom in nine of ten, but about one magnetic run in fifty ended in another state."}, "notes": ["The moments are spins alone, and a site's is that within a sphere whose radius is about 0.4 of its atom's shortest bond.", "A label such as Sc1 counts that element's sites, in the structure's order.", "Plain r²SCAN's moments in the antiferromagnetic metals that we tested were about right where the measured ones are large, but 1 to 2 μB too high where those are about 2 μB or less. Plain r²SCAN also gives moments, small or large, to many metals that have no magnetic order."], "caution": "Some of these results are doubtful; see the notes after them.", "structure": {"cell": {"a": 6.338, "b": 4.159, "c": 9.937}, "sites": [["Sc", "2a", 0, 0, 0], ["Sc", "2b", 0.5, 0, 0.1565], ["Mn", "2a", 0, 0, 0.2833], ["Cu", "2b", 0.5, 0, 0.87], ["Ga", "4c", 0.2037, 0, 0.7022], ["Ga", "4c", 0.3035, 0, 0.4476]], "relaxed_in": "r²SCAN", "starting_structure": "a calculated one from the Open Quantum Materials Database"}, "values": {"magnetic_order": "antiferromagnetic", "kind_of_order_is_decided_in_this_method": true, "net_moment_μB_per_formula_unit": 0.0, "site_moments_μB": {"Sc1": [0.09, -0.09], "Mn": [3.32, -3.32]}, "list_of_orders": [{"order": "the ground state's order (spins opposed in none of the Mn–Mn pairs at 4.17 Å, none at 5.38 Å and all at 6.32 Å)", "energy_meV_per_magnetic_atom": -22}, {"order": "spins opposed in none of the Mn–Mn pairs at 4.17 Å, all at 5.38 Å and all at 6.32 Å", "energy_meV_per_magnetic_atom": -8.2}, {"order": "parallel spins", "energy_meV_per_magnetic_atom": 0}, {"order": "spins opposed in all of the Mn–Mn pairs at 4.17 Å, half at 5.38 Å and none at 6.32 Å", "energy_meV_per_magnetic_atom": 50}]}, "ground_state": {"method": "r²SCAN", "program": "dft", "energy_above_hull_meV_per_atom": 47}, "notes_on_the_results": {"notes": ["By their coarse meshes of k-points, the list's energies can be several meV off.", "Spins are parallel out to 5.39 Å, and opposed in all of the Mn–Mn pairs at 6.34 Å and in all at 7.58 Å. The spins form alternating (100) layers, 6.3 Å apart.", "This is the lowest state found from six collinear starts. The list's distances and energies, per Mn, are from rougher runs with fewer k-points, on the structure relaxed from parallel spins. With the two compared states relaxed and with the full k-points, this state lies 18.4 meV per Mn below parallel spins. The list leaves out further states, from +58 up."]}}